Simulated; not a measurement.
{"formula": "Na3AgO2", "space_group": "Ibam", "property": "point defect", "of": {"defect": "interstitial Na"}, "method": {"name": "r²SCAN supercell at one k-point, searched from several starting structures in PBEsol, corrected for its size, and set against HSE06's band edges", "program": "VASP 6.6.1, with our DFT code for the band edges and the permittivity, and pydefect 0.10.1 for the correction"}, "notes": ["Charges from +1 to −1 were calculated, in a supercell of 60 atoms whose images lie 10.2 Å apart. There, at one mean-value k-point, away from Γ, VASP relaxed six defect structures with PBEsol, and then, with r²SCAN, the best at each charge that the defect held. A relaxation stops, often at its first step in the second functional, once it is predicted to gain under 4 meV more in the first or 8 meV in the second, and that gain is counted. One that runs out of steps may have up to 50 meV left. The size correction (after Kumagai and Oba) uses a static permittivity of 6.8 to 7.1 by axis.", "O₂ is taken as no richer than at 1000 K and 1 bar, and all else is at 0 K.", "Only its likeliest places were calculated, so a lower one may have been missed. Only the nearest neighbours are listed, so longer bonds may be left out.", "The remaining notes are on the crystal's structure and ground state.", "r²SCAN puts Cu's and Ag's filled d levels too high, so such a compound's gap is typically 0.8 to 1.5 eV too narrow, and can close."], "caution": "The crystal's structure or ground state is in some doubt; see the notes after the results.", "values": {"host_band_gap_eV": 2.28, "stable_charges": [1, 0], "transition_levels": [{"charges": "+1/0", "above_valence_band_eV": 2.08, "below_conduction_band_eV": 0.2, "kind": "shallow donor"}], "formation_energy_with_fermi_level_at_valence_band_top_eV": {"+1": 0.86, "0": 2.94}, "formation_energy_with_fermi_level_in_mid_gap_eV": 2.0, "growth_for_these_energies": {"favours_the_defect": "most", "chemical_potentials_from_elements_at_0_K_eV": {"Na": -1.17}, "in_equilibrium_with": ["elemental Ag", "solid Na₂O from the Materials Project"]}, "opposite_growth": {"chemical_potentials_from_elements_at_0_K_eV": {"Na": -1.58}, "in_equilibrium_with": ["O₂ gas at 1000 K and 1 bar", "solid NaAgO from the Materials Project"], "adds_to_formation_energy_eV": 0.41}}, "structure": {"cell": {"a": 5.432, "b": 10.843, "c": 5.882}, "sites": [["Na", "4a", 0, 0, 0.25], ["Na", "8g", 0, 0.2604, 0.25], ["Ag", "4d", 0.5, 0, 0], ["O", "8j", 0.2258, 0.1353, 0]], "relaxed_in": "r²SCAN", "starting_structure": "a measured one from the Crystallography Open Database"}, "ground_state": {"method": "r²SCAN", "program": "our DFT code", "energy_above_hull_meV_per_atom": 0, "magnetic_order": "none"}, "notes_on_the_results": {"notes": ["Aligned by the mean electrostatic potential, HSE06's valence-band top lies 0.53 eV below r²SCAN's, and its conduction-band bottom 0.20 eV above r²SCAN's, whose gap is 1.55 eV with the supercell's settings. Unless it is said below, a deep level stays put while those edges move, so its depth changes by that edge's shift.", "The level (+1/0) is shallow: no deeper state of its electron was found by a search that began in PBEsol, and a hydrogen-like model with a calculated band mass of 0.7 free-electron masses binds it by roughly 0.2 eV.", "At a charge of +1, it has 2 O at 2.22 to 2.30 Å, 6 Na at 2.42 to 2.63 Å and 1 Ag at 2.57 Å.", "From its element at 0 K, whatever else that would form, it costs 1.17 eV less.", "The remaining notes are on the crystal's structure and ground state.", "Learned potentials relaxed some other structures of this formula and put them higher, and DFT didn't calculate them, so one may still be lower."], "on_the_method": {"known_error": "This sort of defect wasn't checked systematically, but donors' levels deeper than 0.1 eV were 0.4 eV from measured ones on average, and anion vacancies' 0.6 eV; formation energies were 0.5 eV off for Schottky and Frenkel pairs, nearly all in halides, and a like calculation of neutral oxygen vacancies was 0.8 eV off."}}, "run_times": {"this_property": ["Our DFT code, r²SCAN single point (12 atoms, 72 k-points): 8 s on 4 vCPUs (AMD EPYC).", "Our DFT code, HSE06 single point with band energies (12 atoms, 75 k-points, bands at 1 k-point): 37 s on 16 vCPUs (AMD EPYC).", "Our DFT code, r²SCAN single point with band energies (12 atoms, 135 k-points, bands at 4 k-points): 12 s on 4 vCPUs (AMD EPYC).", "Our DFT code, r²SCAN DFPT Γ-point phonons, permittivity and Born charges with their ground state (12 atoms, 96 k-points, further k-points of its own for the field's response): 38 s on 16 vCPUs (AMD EPYC).", "pydefect, finite-size charge corrections, 6 runs: 2 to 3 s each on 4 vCPUs, summing to 13 s.", "Its runs, timed or not, include those on the perfect crystal, and any on an element, but not those behind its hull of competing phases."]}}